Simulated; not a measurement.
{"formula": "Y2Sc3Ir2", "space_group": "C2/m", "property": "Mössbauer parameters", "of": {"nucleus": "193Ir"}, "method": {"name": "r²SCAN", "program": "dft", "known_error": "These runs use the DFT code's usual PAW data, as the ground state did."}, "notes": ["The hyperfine field rests on the calculated magnetic order, leaves out its orbital and dipolar parts, which can be as large, and isn't given as a value. It has hardly been tested at this nucleus, and may be several times off.", "Spin–orbit coupling is left out, which can move the gradients at and beside Ir. In our tests it moved some heavy elements' by next to nothing, and Bi's in Bi₂Se₃ by over half.", "The gradients are those of the magnetic state, whose order, uneven filling of the orbitals or slight distortion can give a site a gradient or an asymmetry that the structure's symmetry forbids."], "caution": "The crystal's structure or ground state is in some doubt; see the notes after the results.", "values": {"sites": {"Ir": {"isomer_shift_mm_per_s": 2.73, "quadrupole_splitting_mm_per_s": -3.65, "Vzz_1e21_V_per_m2": -23.2, "asymmetry": 0.36, "Vzz_axis": "at 50° to its shortest bond (to Sc)", "contact_hyperfine_field_T": null}}}, "structure": {"cell": {"a": 11.397, "b": 3.804, "c": 8.359, "beta": 117.1}, "sites": [["Y", "4i", 0.3438, 0, 0.2036], ["Sc", "2a", 0, 0, 0], ["Sc", "4i", 0.1266, 0, 0.4332], ["Ir", "4i", 0.337, 0, 0.7683]], "relaxed_in": "r²SCAN", "starting_structure": "a calculated one from the Alexandria database"}, "ground_state": {"method": "r²SCAN", "program": "dft", "energy_above_hull_meV_per_atom": 55, "magnetic_order": "antiferromagnetic", "kind_of_order_is_decided_in_this_method": false}, "notes_on_the_results": {"notes": ["The parameters are for atoms at rest. Velocities are for the γ ray of 73 keV. The splitting has the sign of eQVzz, for the ground level's tabulated quadrupole moment Q of +751 mb (Stone, IAEA, INDC(NDS)-0833, 2021).", "At Ir the calculation gives a contact hyperfine field of size 3.3 T.", "By Löwdin's projections in the DFT code, Ir's d orbitals hold 8.20 electrons, and dxy + dx²−y² − (dxz + dyz)/2 − dz² is +0.05, with z along the axis of Vzz. These counts move charge from anions to cations, so they compare only between sites with like neighbours, and to about 0.03 electron. A positive imbalance makes Vzz more positive, but uneven p orbitals, which aren't counted, often outweigh it.", "The isomer shift is against Ir metal, from the density at the nucleus by a straight line that is fitted to the measured shifts of 7 sites. So few sites make the known error itself unsure, and five of them are complex ions, which we calculated in salts of our own choice.", "The remaining notes are on the crystal's structure and ground state.", "The magnetic order is undecided, since the lowest states are too close to rank with confidence. DFT often gives a metal weak moments that the real one lacks, so this one's may not be real."]}, "run_times": {"this_property": ["r²SCAN single point with electric field gradients (7 atoms, 2,700 k-points, spin-polarised): 5.2 min on 16 vCPUs (Intel Xeon).", "r²SCAN single point with electric field gradients on a coarser k-mesh as a check (7 atoms, 1,152 k-points, spin-polarised): 3.0 min on 16 vCPUs (Intel Xeon).", "r²SCAN single point, 2 runs (7 atoms, 540 k-points, spin-polarised): 1.8 to 2.5 min each on 16 vCPUs (AMD EPYC).", "Together these used 3.3 vCPU-hours."]}}